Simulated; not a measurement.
{"title": "Selective deposition: binding and first reactions of RuCpEt(CO)₂ [dicarbonyl(cyclopentadienyl)(ethyl)ruthenium] on amorphous Ta₂O₅ with 4.7 OH per nm²", "notation": "A star marks what is bound to the surface. Cp is cyclopentadienyl, Et is ethyl and CO is carbonyl.", "series": [{"series": "Selective deposition: RuCpEt(CO)₂ [dicarbonyl(cyclopentadienyl)(ethyl)ruthenium] on each surface", "what_changes": "the surface"}, {"series": "Selective deposition: each precursor on amorphous Ta₂O₅ with 4.7 OH per nm²", "what_changes": "the precursor"}], "method": {"slab": "The slab was cut from a glass that the learned potential PET-MAD-S 1.6 quenched from the melt, and that r²SCAN+rVV10 relaxed to zero stress. Its lower part is held, and carries three split water molecules. That potential placed the water, and annealed the slab, and r²SCAN+rVV10 then chose among several forms. For this record DFT relaxed all but the 49 held atoms of the slab's 102 (Ta₂₄H₁₂O₆₆), in a periodic cell of 11.13 by 11.42 Å at 92° (1.27 nm²) that is 35 Å high.", "dft": "Plane-wave PAW DFT, with a cutoff of 540 eV (around which the plane waves fade out), the Γ point alone, Gaussian smearing of 0.01 eV and a dipole correction. Each gas is one molecule in a box, at the same cutoff. Structures were converged on r²SCAN+rVV10's own forces, to 0.03 eV/Å unless a doubt says otherwise, by our optimiser, in which a learned potential only chooses the next point. Each energy is then a single point with a search for lower electronic states, magnetic ones included. The values in HSE06-D3(BJ), optB88-vdW, rev-vdW-DF2 and ωB97M-V are such single points on r²SCAN+rVV10's structures, and not those methods' own minima or saddles.", "search_for_poses": "Poses of the whole molecule were proposed by the learned potential PET-MAD-S 1.6.0 and another learned potential, from 240 starts and by brief heating. DFT relaxed 6 of the lowest. The bound state is the lowest that stayed whole, of those and of the reactions' own starts, and a lower one may exist.", "search_for_reactions": "The sorts of reaction were chosen by rule, from the molecule's groups and the face's sites. Each was searched with the potential PET-MAD (PET-MAD-S 1.6, learned from r²SCAN without spin), with D3(BJ) added, from many docked starts at a few sites of each kind and from the lowest poses, by climbing from half-made bonds and by driving them. A second search with a learned potential proposed further paths. DFT followed the likeliest paths of the likeliest sorts, going by their tops and by how firmly their products are held. A product is its own path's, and a lower one may lie at another site. A saddle has a negative curvature in DFT, and was followed down on both sides. No barrier was searched for between the gas, the bound state and a path's own start. A lower path, or another reaction altogether, may exist.", "warnings": "The optimiser's points go through the program's interface for dynamics, which can warn of a trajectory's energy whenever the search jumps to an unrelated structure. A real change of electronic state at a given structure shows against its single point, and is then listed as a doubt.", "states": "All of these are r²SCAN+rVV10's, unless a key names another method. An atom's number is its place in the cell, and a bonded neighbour is any atom within about 1.3 times the sum of the covalent radii, which at a saddle can be a mere contact. Energies count from the surface before the step, with any arriving gas far away. An imaginary wavenumber is from DFT's curvature along a direction that the optimiser's model gave, so its size is a lower limit. A slab's gap and edges are those of the whole thin slab at its k-points, surface states and underside included, so they aren't the material's own. Where a molecule has no bound empty level, its LUMO is a state of its box. The dipole is the whole cell's, and is positive where its positive end is on top. Lists of vibrations hold the other atoms still, and so can give a smaller imaginary one. Positions are those of the molecule and the atoms that hold it, with the vacuum along +z."}, "known_errors": ["This method's transition states missed our check against measurements: r²SCAN+rVV10 put 18 of 19, mostly of small molecules on silicon and metals, lower against the gas than experiments do, and was off by 0.38 eV on average (76% of their mean size, or 3.7 decades in a rate at 250 °C), and rev-vdW-DF2 by 0.30 eV (59%). A second check judged r²SCAN+rVV10's mean errors by pass marks that we fixed beforehand. Its measurements are mostly of small molecules, and its desorptions mostly of weakly bound ones, near 200 K. The 55 free-energy barriers to desorption from metals were 22% off, mostly too high, which passes, but is no better than guessing one value for all (rev-vdW-DF2 was 30% off, mostly too low, and misses). Without Au and Ag r²SCAN+rVV10's error is 32%, which would miss. The 31 on bare oxides and graphite were 18% off, which passes (rev-vdW-DF2 was 29% off, and misses). The 20 prefactors of desorption were 1.5 decades off, mostly too high, which only just passes, but is no better than guessing one value for all. The 16 free-energy barriers to a first reaction on metals were 26% off, mostly too low, which misses (rev-vdW-DF2 was 26% off, mostly too low, and misses). The 14 free-energy barriers to a layer's decomposition on metals were 51% off, mostly too high, which misses, and is no better than guessing one value for all (rev-vdW-DF2 was 50% off, and misses). The worst was four times too high, in a perfect layer that left its fragments no free site, and 3 more layers gave no value. The 10 chances that a precursor reacts at a collision were 4.2 decades off, too high in 8, which misses, and is no better than guessing one value for all (rev-vdW-DF2 was 4.0 decades off, too high in 8, and misses). About half of those references are our estimates from the dose that saturates a face, whereas the calculation is for its best site. The 12 chances that H₂ or CH₄ reacts at a collision with a metal were 1.6 decades off, too high in 12, which passes (rev-vdW-DF2 was 1.0 decades off, too high in 10, and passes). The 43 full layers' densities were 27% off, which misses. On metals the outcome was right for 42 of 43 molecules that react on heating, and 18 of 27 that leave whole, which misses. Another 5 of its slowest cases hadn't ended. No rate was checked for a precursor of Mo, Ru or Hf, on a native oxide, or for any precursor on a layer.", "In r²SCAN+rVV10, 39 bound states moved by 0.02 eV on average (1% of the binding), and by 0.2 eV at most. The tops of 34 fastest reactions moved by 0.11 eV (11% of the barrier): four were lower by 0.1 to 0.5 eV, and three were higher, the worst by 0.8 and 1.2 eV. Once a slower reaction's top fell by 0.5 eV, which made it the fastest. Both searches share their potentials and their rules for sites, so they can miss the same path.", "Outside the rates, energies are electronic ones, extrapolated to no smearing, with no zero-point, thermal or entropy terms and no spin–orbit coupling. They hold for this slab and coverage, and the slab's size wasn't varied for this case.", "The face is one ideal slab, without steps, defects or impurities other than any that its description names, and it carries one such molecule in each cell.", "These are calculated steps on ideal slabs, and no forecast of whether or where a film grows, even where the methods agree. A rule that we built on such steps called 22 of 50 published cases of selective deposition rightly (44%), where always saying “no selectivity” gets 25.", "The Ta₂O₅ slab isn't in its lowest form. The values here count from the slab as it was prepared, unless they say otherwise."], "doubts": ["This is one patch of 1.3 nm² of one glass, whose sites differ from each other and from other patches'.", "Some of these results are doubtful; see the notes after them."], "binding": {"value": {"quantity": "adsorption energy, which is negative where it binds. With its sign turned it's the barrier to desorption, if none lies in the way of adsorption", "eV": {"r²SCAN+rVV10": -1.15, "HSE06-D3(BJ)": -1.34, "optB88-vdW": -1.3, "rev-vdW-DF2": -0.99, "ωB97M-V": -1.2}, "agreement": "The slab's 5 methods with dispersion agree on the sign, and span 0.35 eV, or 30% of r²SCAN+rVV10's value."}, "relaxed_poses_above_the_lowest_in_r²SCAN+rVV10_eV": "0.00, 0.01, 0.08, 0.08, 0.19, 0.23. These are the relaxations' own energies, before any search for a lower magnetic state.", "held_by": "2 hydrogen bonds between its O and the face's H", "shortest_distances_Å": {"its O to the face's H": 2.04}, "states": {"the surface alone": {"bonded_neighbours_Å": {"H95": "O94 0.96", "H99": "O82 0.96"}, "bader_charges_e": {"H95": 0.6, "H99": 0.62}, "gap_eV": {"r²SCAN+rVV10": 3.77, "HSE06-D3(BJ)": 4.87}, "band_edges_from_the_vacuum_eV": {"r²SCAN+rVV10": {"highest_filled": -6.63, "lowest_empty": -2.87}, "HSE06-D3(BJ)": {"highest_filled": -7.41, "lowest_empty": -2.54}}, "dipole_e_Å": 0.37}, "the free molecule": {"bonded_neighbours_Å": {"Ru103": "8 C at 1.85 to 2.30", "O124": "C123 1.15"}, "bader_charges_e": {"Ru103": 0.85, "O124": -1.2}, "homo_lumo_gap_eV": {"r²SCAN+rVV10": 4.11, "HSE06-D3(BJ)": 5.02}}, "the bound molecule": {"bonded_neighbours_Å": {"H95": "O94 0.96", "H99": "O82 0.97", "Ru103": "8 C at 1.82 to 2.31", "O124": "C123 1.17"}, "bader_charges_e": {"H95": 0.62, "H99": 0.64, "Ru103": 0.87, "O124": -1.24, "sum over the atoms from the gas": 0.03}, "gap_eV": {"r²SCAN+rVV10": 2.66, "HSE06-D3(BJ)": 3.45}, "dipole_e_Å": -0.05}}, "vibrations": {"method": "r²SCAN+rVV10, harmonic, with imaginary wavenumbers written as negative", "moving_atoms": "C9H12O2Ru", "zero_point_energy_less_the_reactants_eV": 0.04, "wavenumbers_per_cm": [3674, 3613, 3266, 3238, 3232, 3222, 3218, 3097, 3070, 3060, 2994, 2986, 2058, 1921, 1490, 1484, 1460, 1452, 1438, 1398, 1375, 1367, 1276, 1262, 1192, 1129, 1078, 1071, 1034, 1029, 1013, 974, 948, 934, 925, 860, 851, 845, 844, 829, 707, 639, 631, 621, 609, 608, 599, 562, 540, 511, 492, 472, 459, 421, 364, 349, 304, 271, 259, 173, 128, 119, 114, 104, 86, 76, 58, 56, 40, 34, 33, 18]}, "positions_Å": "O82 8.10 15.62 17.62; O94 6.02 11.55 17.97; H95 6.58 12.05 18.57; H99 8.11 15.00 18.37; Ru103 10.98 12.19 18.57; C104 12.88 11.89 17.34; C105 12.73 13.30 17.58; C106 11.54 13.74 16.95; C107 10.93 12.60 16.33; C108 11.76 11.47 16.56; H109 13.70 11.27 17.66; H110 13.42 13.91 18.14; H111 11.17 14.75 16.93; H112 10.03 12.61 15.74; H113 11.58 10.47 16.20; C114 11.60 9.20 19.12; C115 10.42 10.13 18.89; H116 11.25 8.17 19.26; H117 12.16 9.47 20.01; H118 12.29 9.19 18.28; H119 9.72 10.07 19.73; H120 9.88 9.81 17.99; C121 11.53 12.22 20.34; O122 11.89 12.25 21.44; C123 9.31 12.75 19.02; O124 8.24 13.17 19.26"}, "reactions": [{"sort": "exchange of its Et with the face's O–H", "equation": "O–H* + RuCpEt(CO)₂ → O–Ru(C₅H₅)(CO)₂* + C₂H₆", "reacting_bonds": {"where_the_path's_search_began": "at an OH bonded to two Ta, with that group's own hydrogen", "bonds_to_form": ["H96–C115", "Ru103–O79"], "bonds_to_break": ["O79–H96", "Ru103–C115"]}, "outcome": "Two saddles were found on the path. The product has a lower form, which a learned potential found and DFT relaxed, and the way to it wasn't calculated.", "values": [{"quantity": "barrier, from the bound molecule to the highest saddle", "eV": {"r²SCAN+rVV10": 1.14, "HSE06-D3(BJ)": 1.17, "optB88-vdW": 1.11, "rev-vdW-DF2": 1.08, "ωB97M-V": 1.19}, "agreement": "The slab's 5 methods with dispersion span 0.11 eV, or 10% of r²SCAN+rVV10's value."}, {"quantity": "energy of the highest saddle, from the reactants apart", "eV": {"r²SCAN+rVV10": -0.01, "HSE06-D3(BJ)": -0.17, "optB88-vdW": -0.19, "rev-vdW-DF2": 0.09, "ωB97M-V": -0.01}, "agreement": "The slab's 5 methods with dispersion disagree on the sign, and span 0.28 eV."}, {"quantity": "reaction energy with all the products on the surface, from the reactants apart", "eV": {"r²SCAN+rVV10": -1.53, "HSE06-D3(BJ)": -1.69, "optB88-vdW": -1.71, "rev-vdW-DF2": -1.32, "ωB97M-V": -1.69}, "agreement": "The slab's 5 methods with dispersion agree on the sign, and span 0.39 eV, or 25% of r²SCAN+rVV10's value."}, {"quantity": "reaction energy with the by-product in the gas, from the reactants apart", "eV": {"r²SCAN+rVV10": -1.28, "HSE06-D3(BJ)": -1.4, "optB88-vdW": -1.4, "rev-vdW-DF2": -1.11, "ωB97M-V": -1.41}, "agreement": "The slab's 5 methods with dispersion agree on the sign, and span 0.30 eV, or 23% of r²SCAN+rVV10's value."}, {"quantity": "the same, with the product in its settled form", "eV": {"r²SCAN+rVV10": -1.38, "HSE06-D3(BJ)": -1.53, "optB88-vdW": -1.52, "rev-vdW-DF2": -1.23, "ωB97M-V": -1.53}, "agreement": "The slab's 5 methods with dispersion agree on the sign, and span 0.30 eV, or 22% of r²SCAN+rVV10's value."}, {"quantity": "desorption energy of the by-product, which includes the surface's relaxation afterwards, with no barrier searched for", "eV": {"r²SCAN+rVV10": 0.25, "HSE06-D3(BJ)": 0.29, "optB88-vdW": 0.32, "rev-vdW-DF2": 0.21, "ωB97M-V": 0.28}, "agreement": "The slab's 5 methods with dispersion agree on the sign, and span 0.11 eV, or 44% of r²SCAN+rVV10's value."}], "notes": ["Where two minima follow each other on the path, the saddle between them wasn't located. They can differ in conformation or in bonding."], "states": [{"state": "the path's start", "is": "a minimum", "energy_eV": -1.05, "lengths_Å": {"H96–C115": 2.35, "Ru103–O79": 3.67, "O79–H96": 0.97, "Ru103–C115": 2.17}, "bonded_neighbours_Å": {"O79": "H96 0.97, Ta62 2.10, Ta77 2.15", "H96": "O79 0.97", "Ru103": "8 C at 1.85 to 2.30", "C115": "H120 1.09, H119 1.10, C114 1.52, Ru103 2.17"}, "bader_charges_e": {"O79": -1.3, "H96": 0.61, "Ru103": 0.84, "C115": -0.14, "sum over the atoms from the gas": 0.03}, "gap_eV": {"r²SCAN+rVV10": 2.77, "HSE06-D3(BJ)": 3.56}, "dipole_e_Å": 0.01}, {"state": "saddle 1", "is": "a saddle", "energy_eV": -0.01, "lengths_Å": {"H96–C115": 1.37, "Ru103–O79": 3.18, "O79–H96": 1.4, "Ru103–C115": 2.33}, "angles_deg": {"O79–H96–C115": 148, "Ru103–C115–H96": 63, "H96–O79–Ru103": 30, "C115–Ru103–O79": 55}, "imaginary_wavenumber_per_cm": 1277, "bonded_neighbours_Å": {"O79": "Ta62 2.02, Ta77 2.06", "H96": "C115 1.37", "Ru103": "8 C at 1.87 to 2.33", "C115": "H120 1.09, H119 1.10, H96 1.37, C114 1.52, Ru103 2.33"}, "bader_charges_e": {"O79": -1.25, "H96": 0.38, "Ru103": 0.89, "C115": -0.33}, "gap_eV": {"r²SCAN+rVV10": 3.5, "HSE06-D3(BJ)": 4.53}, "dipole_e_Å": 0.52}, {"state": "intermediate 1", "is": "a minimum", "energy_eV": -0.44, "lengths_Å": {"H96–C115": 1.15, "Ru103–O79": 3.43, "O79–H96": 2.26, "Ru103–C115": 2.59}, "other_bonds_since_the_reactants": "H96–Ru103 formed"}, {"state": "intermediate 2", "is": "a minimum", "energy_eV": -0.42, "lengths_Å": {"H96–C115": 1.15, "Ru103–O79": 3.35, "O79–H96": 2.28, "Ru103–C115": 2.61}, "other_bonds_since_the_reactants": "H96–Ru103 formed"}, {"state": "saddle 2", "is": "a saddle", "energy_eV": -0.31, "lengths_Å": {"H96–C115": 1.12, "Ru103–O79": 2.93, "O79–H96": 2.32, "Ru103–C115": 3.03}, "angles_deg": {"O79–H96–C115": 145, "Ru103–C115–H96": 33, "H96–O79–Ru103": 47, "C115–Ru103–O79": 67}, "imaginary_wavenumber_per_cm": 60, "bonded_neighbours_Å": {"O79": "Ta62 1.96, Ta77 2.01", "H96": "C115 1.12", "Ru103": "C121 1.87, C123 1.89, C106 2.15, C105 2.19, C104 2.27, C107 2.28, C108 2.33", "C115": "H120 1.09, H119 1.09, H96 1.12, C114 1.52"}, "bader_charges_e": {"O79": -1.23, "H96": -0.05, "Ru103": 0.91, "C115": 0.02}, "gap_eV": {"r²SCAN+rVV10": 2.12, "HSE06-D3(BJ)": 3.2}, "dipole_e_Å": 0.78}, {"state": "the path's end", "is": "a minimum", "energy_eV": -1.53, "lengths_Å": {"H96–C115": 1.09, "Ru103–O79": 2.11, "O79–H96": 5.46, "Ru103–C115": 6.58}, "bonded_neighbours_Å": {"O79": "Ta62 2.01, Ta77 2.09, Ru103 2.11", "H96": "C115 1.09", "Ru103": "C123 1.86, C121 1.87, C106 2.20, C105 2.21, C107 2.26, C104 2.31, C108 2.33, O79 2.11", "C115": "H119 1.09, H96 1.09, H120 1.09, C114 1.52"}, "bader_charges_e": {"O79": -1.22, "H96": -0.02, "Ru103": 1.02, "C115": 0.05}, "gap_eV": {"r²SCAN+rVV10": 3.26, "HSE06-D3(BJ)": 4.33}, "dipole_e_Å": 0.54}, {"state": "the surface after the step", "is": "a minimum", "lengths_Å": {"Ru103–O79": 2.11}, "bonded_neighbours_Å": {"O79": "Ta62 2.01, Ta77 2.09, Ru103 2.11", "Ru103": "C123 1.86, C121 1.87, C106 2.20, C105 2.21, C107 2.26, C104 2.31, C108 2.33, O79 2.11"}, "bader_charges_e": {"O79": -1.22, "Ru103": 1.03}, "gap_eV": {"r²SCAN+rVV10": 3.25, "HSE06-D3(BJ)": 4.33}, "band_edges_from_the_vacuum_eV": {"r²SCAN+rVV10": {"highest_filled": -5.97, "lowest_empty": -2.72}, "HSE06-D3(BJ)": {"highest_filled": -6.54, "lowest_empty": -2.21}}, "dipole_e_Å": 0.57}, {"state": "the leaving gas", "is": "a molecule of C₂H₆", "lengths_Å": {"H96–C115": 1.09}, "bonded_neighbours_Å": {"H96": "C115 1.09", "C115": "H119 1.09, H120 1.09, H96 1.09, C114 1.52"}, "bader_charges_e": {"H96": -0.02, "C115": 0.06}, "homo_lumo_gap_eV": {"r²SCAN+rVV10": 8.37, "HSE06-D3(BJ)": 8.77}}, {"state": "the settled product", "bonded_neighbours_Å": {"O79": "Ta62 2.04, Ta77 2.07, Ru103 2.10", "Ru103": "C121 1.86, C123 1.88, C105 2.20, C104 2.22, C108 2.26, C106 2.27, C107 2.29, O79 2.10"}, "bader_charges_e": {"O79": -1.23, "Ru103": 1.02}, "gap_eV": {"r²SCAN+rVV10": 3.24, "HSE06-D3(BJ)": 4.32}, "dipole_e_Å": 0.45}], "vibrations_at_its_top": {"method": "r²SCAN+rVV10, harmonic, with imaginary wavenumbers written as negative", "moving_atoms": "C9H12O4Ru", "zero_point_energy_less_the_reactants_eV": -0.11, "wavenumbers_per_cm": [3667, 3246, 3234, 3225, 3220, 3205, 3104, 3086, 3069, 3016, 2994, 2076, 2015, 1528, 1495, 1484, 1449, 1442, 1401, 1375, 1374, 1322, 1291, 1281, 1221, 1129, 1086, 1077, 1075, 1033, 1029, 1018, 960, 952, 946, 884, 876, 858, 856, 841, 840, 704, 660, 631, 623, 613, 608, 595, 572, 529, 512, 500, 494, 470, 449, 414, 392, 371, 348, 339, 332, 262, 254, 240, 163, 129, 123, 118, 114, 105, 87, 84, 68, 63, 49, 39, 23, -1277]}, "positions_Å": {"saddle 1": "Ta62 8.15 10.20 14.20; Ta77 6.16 11.73 16.04; O79 7.95 10.74 16.13; H96 8.70 10.19 17.18; Ru103 10.25 11.04 18.30; C104 12.26 10.44 17.44; C105 12.39 11.66 18.18; C106 11.59 12.65 17.53; C107 10.97 12.04 16.39; C108 11.39 10.69 16.35; H109 12.79 9.51 17.63; H110 13.00 11.82 19.05; H111 11.49 13.68 17.84; H112 10.32 12.53 15.69; H113 11.10 9.96 15.61; C114 7.84 8.87 18.91; C115 9.00 9.11 17.96; H116 7.51 7.83 18.87; H117 6.99 9.50 18.65; H118 8.09 9.10 19.95; H119 8.80 8.66 16.98; H120 9.90 8.58 18.27; C121 10.41 10.46 20.07; O122 10.58 10.14 21.16; C123 8.90 12.23 18.80; O124 8.21 13.08 19.14", "the surface after the step": "Ta62 8.17 10.18 14.18; Ta77 6.15 11.73 16.03; O79 8.03 10.82 16.08; Ru103 9.47 10.64 17.61; C104 11.25 9.22 17.23; C105 11.38 9.95 18.46; C106 11.49 11.33 18.13; C107 11.37 11.47 16.72; C108 11.24 10.15 16.18; H109 11.18 8.15 17.12; H110 11.46 9.52 19.45; H111 11.63 12.13 18.84; H112 11.41 12.38 16.14; H113 11.16 9.92 15.13; C121 8.34 9.45 18.52; O122 7.69 8.71 19.11; C123 8.76 12.09 18.53; O124 8.48 13.02 19.15"}}, {"sort": "exchange of its C₅H₅ with the face's O–H", "equation": "O–H* + RuCpEt(CO)₂ → O–RuEt(CO)₂* + CpH", "reacting_bonds": {"where_the_path's_search_began": "at an OH bonded to one Ta, with that group's own hydrogen", "bonds_to_form": ["H99–C104", "Ru103–O82"], "bonds_to_break": ["O82–H99"], "bonds_free_to_break_or_stay": ["Ru103–C104", "Ru103–C105", "Ru103–C106", "Ru103–C107", "Ru103–C108"]}, "outcome": "Two saddles were found on the path.", "values": [{"quantity": "barrier, from the bound molecule to the highest saddle", "eV": {"r²SCAN+rVV10": 1.41, "HSE06-D3(BJ)": 1.61, "optB88-vdW": 1.45, "rev-vdW-DF2": 1.4, "ωB97M-V": 1.89}, "agreement": "The slab's 5 methods with dispersion span 0.49 eV, or 35% of r²SCAN+rVV10's value."}, {"quantity": "energy of the highest saddle, from the reactants apart", "eV": {"r²SCAN+rVV10": 0.27, "HSE06-D3(BJ)": 0.28, "optB88-vdW": 0.14, "rev-vdW-DF2": 0.41, "ωB97M-V": 0.69}, "agreement": "The slab's 5 methods with dispersion agree on the sign, and span 0.55 eV, or 204% of r²SCAN+rVV10's value."}, {"quantity": "reaction energy with all the products on the surface, from the reactants apart", "eV": {"r²SCAN+rVV10": -0.26, "HSE06-D3(BJ)": -0.28, "optB88-vdW": -0.44, "rev-vdW-DF2": -0.1, "ωB97M-V": -0.07}, "agreement": "The slab's 5 methods with dispersion agree on the sign, and span 0.37 eV, or 142% of r²SCAN+rVV10's value."}, {"quantity": "reaction energy with the by-product in the gas, from the reactants apart", "eV": {"r²SCAN+rVV10": 0.83, "HSE06-D3(BJ)": 0.75, "optB88-vdW": 0.59, "rev-vdW-DF2": 0.83, "ωB97M-V": 1.08}, "agreement": "The slab's 5 methods with dispersion agree on the sign, and span 0.49 eV, or 59% of r²SCAN+rVV10's value."}, {"quantity": "desorption energy of the by-product, which includes the surface's relaxation afterwards, with no barrier searched for", "eV": {"r²SCAN+rVV10": 1.09, "HSE06-D3(BJ)": 1.03, "optB88-vdW": 1.03, "rev-vdW-DF2": 0.94, "ωB97M-V": 1.15}, "agreement": "The slab's 5 methods with dispersion agree on the sign, and span 0.21 eV, or 19% of r²SCAN+rVV10's value."}], "notes": ["HSE06-D3(BJ)'s values are less sure, since the program warned of saddle 1, saddle 2 and the path's end (dispersion reference change)."], "states": [{"state": "saddle 2", "is": "a saddle", "energy_eV": 0.26, "lengths_Å": {"H99–C104": 1.36, "Ru103–O82": 2.13, "O82–H99": 1.25, "Ru103–C104": 3.29, "Ru103–C105": 3.03, "Ru103–C106": 2.49, "Ru103–C107": 2.46, "Ru103–C108": 3.01}, "angles_deg": {"O82–H99–C104": 163, "Ru103–C104–H99": 48, "H99–O82–Ru103": 97, "C104–Ru103–O82": 52, "C105–Ru103–O82": 67, "C106–Ru103–O82": 93, "C107–Ru103–O82": 93, "C108–Ru103–O82": 67}, "imaginary_wavenumber_per_cm": 911, "bonded_neighbours_Å": {"O82": "H99 1.25, Ta72 1.88, Ru103 2.13", "H99": "O82 1.25, C104 1.36", "Ru103": "C121 1.82, C123 1.83, C115 2.11, C107 2.46, C106 2.49, O82 2.13", "C104": "H109 1.08, H99 1.36, C108 1.43, C105 1.44", "C105": "H110 1.08, C106 1.39, C104 1.44", "C106": "H111 1.08, C105 1.39, C107 1.45, Ru103 2.49", "C107": "H112 1.08, C108 1.39, C106 1.45, Ru103 2.46", "C108": "H113 1.08, C107 1.39, C104 1.43"}, "bader_charges_e": {"O82": -1.17, "H99": 0.44, "Ru103": 0.96, "C104": -0.19, "C105": -0.04, "C106": -0.12, "C107": -0.16, "C108": -0.05}, "gap_eV": {"r²SCAN+rVV10": 3.09, "HSE06-D3(BJ)": 3.88}, "dipole_e_Å": 0.41}, {"state": "the path's end", "is": "a minimum", "energy_eV": -0.26, "lengths_Å": {"H99–C104": 1.09, "Ru103–O82": 2.04, "O82–H99": 2.29, "Ru103–C104": 3.26, "Ru103–C105": 3.12, "Ru103–C106": 2.67, "Ru103–C107": 2.43, "Ru103–C108": 2.73}, "bonded_neighbours_Å": {"O82": "Ta72 1.81, Ru103 2.04", "H99": "C104 1.09", "Ru103": "C121 1.82, C123 1.84, C115 2.11, C107 2.43, O82 2.04", "C104": "H99 1.09, H109 1.10, C105 1.49, C108 1.49", "C105": "H110 1.08, C106 1.36, C104 1.49", "C106": "H111 1.08, C105 1.36, C107 1.47", "C107": "H112 1.08, C108 1.37, C106 1.47, Ru103 2.43", "C108": "H113 1.08, C107 1.37, C104 1.49"}, "bader_charges_e": {"O82": -1.14, "H99": 0.1, "Ru103": 0.99, "C104": 0.03, "C105": -0.02, "C106": -0.09, "C107": -0.12, "C108": -0.08}, "gap_eV": {"r²SCAN+rVV10": 3.21, "HSE06-D3(BJ)": 4.25}, "dipole_e_Å": 0.94}, {"state": "the surface after the step", "is": "a minimum", "lengths_Å": {"Ru103–O82": 1.96}, "bonded_neighbours_Å": {"O82": "Ta72 1.85, Ru103 1.96", "Ru103": "C121 1.79, C123 1.84, C115 2.07, O82 1.96"}, "bader_charges_e": {"O82": -1.15, "Ru103": 0.99}, "gap_eV": {"r²SCAN+rVV10": 2.99, "HSE06-D3(BJ)": 4.16}, "band_edges_from_the_vacuum_eV": {"r²SCAN+rVV10": {"highest_filled": -6.44, "lowest_empty": -3.45}, "HSE06-D3(BJ)": {"highest_filled": -7.16, "lowest_empty": -3.0}}, "dipole_e_Å": 0.51}]}, {"sort": "loss of its CO to the gas", "equation": "RuCpEt(CO)₂ → Ru(C₅H₅)Et(CO)* + CO", "reacting_bonds": {"where_the_path's_search_began": "at an O atom bonded to two Ta", "bonds_to_form": ["Ru103–O70"], "bonds_to_break": ["Ru103–C123"]}, "outcome": "One saddle was found on the path.", "doubts": ["Some of these results are doubtful; see the notes after them."], "values": [{"quantity": "barrier, from the bound molecule to the highest saddle", "eV": {"r²SCAN+rVV10": 2.16, "HSE06-D3(BJ)": 2.2, "optB88-vdW": 2.17, "rev-vdW-DF2": 2.28, "ωB97M-V": 1.81}, "agreement": "The slab's 5 methods with dispersion span 0.47 eV, or 22% of r²SCAN+rVV10's value."}, {"quantity": "energy of the highest saddle, from the reactants apart", "eV": {"r²SCAN+rVV10": 1.01, "HSE06-D3(BJ)": 0.86, "optB88-vdW": 0.86, "rev-vdW-DF2": 1.29, "ωB97M-V": 0.61}, "agreement": "The slab's 5 methods with dispersion agree on the sign, and span 0.68 eV, or 67% of r²SCAN+rVV10's value."}, {"quantity": "reaction energy with all the products on the surface, from the reactants apart", "eV": {"r²SCAN+rVV10": 0.85, "HSE06-D3(BJ)": 0.6, "optB88-vdW": 0.66, "rev-vdW-DF2": 1.08, "ωB97M-V": 0.37}, "agreement": "The slab's 5 methods with dispersion agree on the sign, and span 0.71 eV, or 84% of r²SCAN+rVV10's value."}, {"quantity": "reaction energy with the by-product in the gas, from the reactants apart", "eV": {"r²SCAN+rVV10": 1.06, "HSE06-D3(BJ)": 0.85, "optB88-vdW": 0.92, "rev-vdW-DF2": 1.27, "ωB97M-V": 0.58}, "agreement": "The slab's 5 methods with dispersion agree on the sign, and span 0.69 eV, or 65% of r²SCAN+rVV10's value."}, {"quantity": "desorption energy of the by-product, which includes the surface's relaxation afterwards, with no barrier searched for", "eV": {"r²SCAN+rVV10": 0.21, "HSE06-D3(BJ)": 0.25, "optB88-vdW": 0.26, "rev-vdW-DF2": 0.18, "ωB97M-V": 0.22}, "agreement": "The slab's 5 methods with dispersion agree on the sign, and span 0.08 eV, or 38% of r²SCAN+rVV10's value."}], "states": [{"state": "the saddle", "is": "a saddle", "energy_eV": 1.01, "lengths_Å": {"Ru103–O70": 2.23, "Ru103–C123": 3.31}, "angles_deg": {"C123–Ru103–O70": 90}, "imaginary_wavenumber_per_cm": 80, "bonded_neighbours_Å": {"O70": "Ta83 1.93, Ta60 2.05, Ru103 2.23", "Ru103": "C121 1.82, C115 2.12, C104 2.16, C105 2.19, C108 2.29, C106 2.33, C107 2.37, O70 2.23", "C123": "O124 1.13"}, "bader_charges_e": {"O70": -1.23, "Ru103": 0.79, "C123": 1.16}, "gap_eV": {"r²SCAN+rVV10": 1.74, "HSE06-D3(BJ)": 2.52}, "dipole_e_Å": 0.4}, {"state": "the path's end", "is": "a minimum", "energy_eV": 0.85, "lengths_Å": {"Ru103–O70": 2.22, "Ru103–C123": 4.85}, "bonded_neighbours_Å": {"O70": "Ta83 1.93, Ta60 2.03, Ru103 2.22", "Ru103": "C121 1.82, C115 2.13, C104 2.16, C105 2.19, C108 2.28, C106 2.33, C107 2.36, O70 2.22", "C123": "O124 1.13"}, "bader_charges_e": {"O70": -1.22, "Ru103": 0.76, "C123": 1.21}, "gap_eV": {"r²SCAN+rVV10": 1.84, "HSE06-D3(BJ)": 2.66}, "dipole_e_Å": 0.4}, {"state": "the surface after the step", "is": "a minimum", "lengths_Å": {"Ru103–O70": 2.22}, "bonded_neighbours_Å": {"O70": "Ta83 1.93, Ta60 2.03, Ru103 2.22", "Ru103": "C121 1.82, C115 2.13, C104 2.16, C105 2.19, C108 2.28, C106 2.33, C107 2.36, O70 2.22"}, "bader_charges_e": {"O70": -1.22, "Ru103": 0.76}, "gap_eV": {"r²SCAN+rVV10": 1.89, "HSE06-D3(BJ)": 2.7}, "band_edges_from_the_vacuum_eV": {"r²SCAN+rVV10": {"highest_filled": -4.7, "lowest_empty": -2.82}, "HSE06-D3(BJ)": {"highest_filled": -5.22, "lowest_empty": -2.52}}, "dipole_e_Å": 0.42}], "notes_on_the_results": {"doubts": ["At the saddle none of the step's own bonds is clearly forming or breaking: each is either well beyond a bond's length or little changed by the unstable mode, in which C123 moves most. So it's either a very loose saddle or that of another motion on the way, such as a group's turning. Values that rest on it are this path's, and a better path may lie lower."]}}], "other_sorts_that_were_searched": [{"sort": "scission of its Ru–Et bond", "equation": "RuCpEt(CO)₂ → Ru(C₅H₅)(CO)₂* + Et*", "outcome": "The potential ranked it behind those above, so DFT didn't follow it."}], "rates": {"about": "Rates are by transition-state theory, from each named method's energies on r²SCAN+rVV10's structures, with a value for each temperature. The spread is the range of the methods' logarithms. rev-vdW-DF2 and optB88-vdW are close kin, so their agreement shows little. Gases are ideal, with their translation, rigid rotation, symmetry number and spin. Calculated vibrations are r²SCAN+rVV10's harmonic ones, of the whole molecule and of the surface's light atoms that it engages. A small imaginary one counts as real, and any under 50 cm⁻¹ is raised to that. Estimated vibrations come from a rule of ours, which turns a gas's rigid motions into soft vibrations and is fitted to calculated ones, so their prefactors are only typical ones. On 919 calculated states, most of them outside that fit, it misses the free energy's thermal part by 12% on average (about 13-fold in a rate at 280 °C), and by far more with bulky ligands, so it's shifted to match a like calculated state where there is one. Every site is taken to cover 0.2 nm², to match the calculated one, to ignore its neighbours and to trap each molecule that strikes it while it's empty. Desorption follows from that by detailed balance. “At once” marks a constant over kT/h, about 10¹³ s⁻¹, where this theory fails and no spread is given. A reaction's rate is how fast an unreacted site is converted for good, if that were its only reaction. A product can fall back until its by-product leaves, or until a further step uses it up, which is assumed to take a second. Only the time that a site spends unreacted is counted, so a rate can exceed that step's. The rate includes the wait for a molecule, so it can't exceed the collisions, and methods that all reach that limit may still differ on the barrier. Tunnelling, other conformers and a weakly bound molecule's free gliding are left out, so the spread isn't the whole error. These are single steps on an ideal face, and not rates of growth.", "celsius": [150, 250, 350, 450], "gas_pressure_Pa": 10, "log10_collisions_with_a_site_per_second": [4.2, 4.2, 4.1, 4.1], "the_whole_molecule": {"vibrations": "calculated", "entropy_of_adsorption_J_per_mol_K_at_250_C_and_1_bar": -199, "desorption": {"log10_prefactor_per_second_at_250_C": 18.3, "arrhenius_activation_energy_eV_at_250_C": {"r²SCAN+rVV10": 1.04, "rev-vdW-DF2": 0.88, "optB88-vdW": 1.2, "HSE06-D3(BJ)": 1.23, "ωB97M-V": 1.09}, "log10_rate_constant_per_second": {"r²SCAN+rVV10": [5.9, 8.3, 9.9, 11.0], "rev-vdW-DF2": [7.8, 9.9, 11.2, 12.2], "optB88-vdW": [4.1, 6.8, 8.7, 10.0], "HSE06-D3(BJ)": [3.7, 6.5, 8.4, 9.7], "ωB97M-V": [5.4, 7.9, 9.5, 10.7], "spread": [4.1, 3.4, 2.8, 2.5]}}, "log10_share_of_sites_taken_if_it_did_not_react": {"r²SCAN+rVV10": [-1.7, -4.1, -5.8, -6.9], "rev-vdW-DF2": [-3.6, -5.7, -7.1, -8.1], "optB88-vdW": [-0.2, -2.7, -4.5, -5.9], "HSE06-D3(BJ)": [-0.1, -2.3, -4.3, -5.6], "ωB97M-V": [-1.2, -3.7, -5.4, -6.6], "spread": [3.5, 3.4, 2.8, 2.5]}}, "reactions": [{"equation": "O–H* + RuCpEt(CO)₂ → O–Ru(C₅H₅)(CO)₂* + C₂H₆", "vibrations": "calculated", "over_its_transition_state_from_the_bound_molecule": {"log10_prefactor_per_second_at_250_C": 12.5, "arrhenius_activation_energy_eV_at_250_C": {"r²SCAN+rVV10": 1.02, "rev-vdW-DF2": 0.95, "optB88-vdW": 0.98, "HSE06-D3(BJ)": 1.05, "ωB97M-V": 1.06}, "log10_rate_constant_per_second": {"r²SCAN+rVV10": [0.4, 2.7, 4.3, 5.5], "rev-vdW-DF2": [1.2, 3.4, 4.8, 5.9], "optB88-vdW": [0.8, 3.1, 4.6, 5.7], "HSE06-D3(BJ)": [0.1, 2.5, 4.1, 5.3], "ωB97M-V": [-0.1, 2.3, 4.0, 5.2], "spread": [1.3, 1.1, 0.8, 0.7]}}, "log10_reverse_rate_constant_per_second": {"r²SCAN+rVV10": [-5.7, -2.6, -0.4, 1.1], "rev-vdW-DF2": [-4.4, -1.5, 0.5, 1.9], "optB88-vdW": [-5.7, -2.5, -0.4, 1.2], "HSE06-D3(BJ)": [-5.7, -2.5, -0.4, 1.2], "ωB97M-V": [-7.5, -4.0, -1.7, 0.1], "spread": [3.1, 2.5, 2.2, 1.8]}, "desorption_of_its_by_product": {"log10_prefactor_per_second_at_250_C": 14.0, "arrhenius_activation_energy_eV_at_250_C": {"r²SCAN+rVV10": 0.15, "rev-vdW-DF2": 0.1, "optB88-vdW": 0.21, "HSE06-D3(BJ)": 0.18, "ωB97M-V": 0.17}, "log10_rate_constant_per_second": {"r²SCAN+rVV10": [12.2, 12.5, 12.8, 12.9], "rev-vdW-DF2": [12.7, 13.0, 13.1, 13.2], "optB88-vdW": [11.4, 11.9, 12.2, 12.4], "HSE06-D3(BJ)": [11.8, 12.2, 12.5, 12.6], "ωB97M-V": [11.9, 12.3, 12.6, 12.7], "spread": [1.3, 1.1, 0.9, 0.8]}}, "log10_chance_that_a_colliding_molecule_reacts_before_it_leaves": {"r²SCAN+rVV10": [-5.5, -5.6, -5.6, -5.6], "rev-vdW-DF2": [-6.6, -6.5, -6.4, -6.2], "optB88-vdW": [-3.2, -3.7, -4.1, -4.3], "HSE06-D3(BJ)": [-3.6, -4.0, -4.3, -4.5], "ωB97M-V": [-5.4, -5.5, -5.6, -5.5], "spread": [3.4, 2.8, 2.3, 1.9]}, "log10_rate_per_site_per_second_if_it_were_the_only_reaction": {"r²SCAN+rVV10": [-1.3, -1.4, -1.5, -1.5], "rev-vdW-DF2": [-2.4, -2.3, -2.2, -2.1], "optB88-vdW": [0.6, 0.4, 0.1, -0.2], "HSE06-D3(BJ)": [0.0, 0.1, -0.2, -0.4], "ωB97M-V": [-1.3, -1.4, -1.4, -1.5], "spread": [3.0, 2.7, 2.3, 1.9]}}, {"equation": "O–H* + RuCpEt(CO)₂ → O–RuEt(CO)₂* + CpH", "vibrations": "calculated and estimated", "over_its_transition_state_from_the_bound_molecule": {"log10_prefactor_per_second_at_250_C": 13.0, "log10_rate_constant_per_second": {"r²SCAN+rVV10": [-2.4, 0.6, 2.6, 4.0], "rev-vdW-DF2": [-2.2, 0.7, 2.7, 4.1], "optB88-vdW": [-2.8, 0.3, 2.3, 3.8], "HSE06-D3(BJ)": [-4.7, -1.3, 1.0, 2.6], "ωB97M-V": [-8.0, -4.0, -1.2, 0.7], "spread": [5.8, 4.7, 3.9, 3.4]}}, "log10_rate_per_site_per_second_if_it_were_the_only_reaction": {"r²SCAN+rVV10": [-8.1, -6.3, -5.0, -4.2], "rev-vdW-DF2": [-8.1, -6.3, -5.1, -4.4], "optB88-vdW": [-5.6, -4.0, -3.1, -2.6], "HSE06-D3(BJ)": [-7.8, -5.5, -4.4, -3.7], "ωB97M-V": [-11.1, -8.7, -7.2, -6.2], "spread": [5.5, 4.7, 4.1, 3.6]}}, {"equation": "RuCpEt(CO)₂ → Ru(C₅H₅)Et(CO)* + CO", "vibrations": "calculated and estimated", "over_its_transition_state_from_the_bound_molecule": {"log10_prefactor_per_second_at_250_C": 12.5, "log10_rate_constant_per_second": {"r²SCAN+rVV10": [-12.3, -7.5, -4.3, -2.0], "rev-vdW-DF2": [-13.7, -8.7, -5.3, -2.8], "optB88-vdW": [-12.4, -7.6, -4.4, -2.0], "HSE06-D3(BJ)": [-12.8, -7.9, -4.6, -2.3], "ωB97M-V": [-8.2, -4.2, -1.5, 0.4], "spread": [5.5, 4.5, 3.8, 3.2]}}, "log10_rate_per_site_per_second_if_it_were_the_only_reaction": {"r²SCAN+rVV10": [-14.0, -11.7, -10.1, -8.9], "rev-vdW-DF2": [-17.3, -14.4, -12.4, -10.9], "optB88-vdW": [-12.6, -10.3, -8.9, -7.9], "HSE06-D3(BJ)": [-12.9, -10.3, -8.9, -7.9], "ωB97M-V": [-9.3, -7.9, -6.9, -6.2], "spread": [8.0, 6.5, 5.5, 4.7]}}]}, "notes_on_the_results": {"doubts": ["D3's coefficients for Ru switch near these structures, by a step of about 0.09 eV for each such atom, so HSE06-D3(BJ)'s values are less sure."]}, "run_times": ["placing of the adsorbate's starts, by geometry alone: 6 s on 4 vCPUs (Intel Xeon).", "relaxations with a learned potential, and not DFT, 2 runs (124 atoms): 2 to 61 s each on one shared H100.", "anneals by molecular dynamics, and relaxations with a learned potential, and not DFT, 4 runs (113 to 124 atoms): 40 to 70 s each on one shared H100.", "search for poses with the learned potential PET-MAD-S 1.6.0 and D3 (124 atoms): 1,232 s on 16 vCPUs (AMD EPYC).", "r²SCAN+rVV10 relaxation, with the learned potential PET-MAD choosing the steps, 16 runs (102 to 124 atoms): 52 to 358 s each on 16 vCPUs (AMD EPYC, Intel Xeon).", "r²SCAN+rVV10 single point, with a search for lower electronic states, 25 runs (102 to 124 atoms): 98 to 834 s each on 16 vCPUs (AMD EPYC, Intel Xeon).", "r²SCAN+rVV10 relaxation of a molecule in the DFT code, with the learned potential PET-MAD choosing the steps, 4 runs (2 to 22 atoms): 10 to 73 s each on 8 vCPUs (AMD EPYC, Intel Xeon).", "r²SCAN+rVV10 single point of a molecule in the DFT code, with a search for lower electronic states, 4 runs (2 to 22 atoms): 28 to 115 s each on 8 vCPUs (AMD EPYC, Intel Xeon).", "search for the step's paths with the learned potential PET-MAD and D3(BJ), 4 runs (124 atoms): 2,491 to 9,189 s each on 32 vCPUs (AMD EPYC, Intel Xeon).", "first guesses at the step's saddles with the learned potential PET-MAD and D3(BJ), 4 runs (124 atoms): 378 to 410 s each on 16 vCPUs (AMD EPYC, Intel Xeon).", "searches for saddles and their ends with a learned potential, and not DFT, 12 runs (124 atoms): 13 to 533 s each on one shared H100.", "turning groups about their bonds, with no energies, 4 runs: 2 s each on 4 vCPUs (AMD EPYC).", "checks of the proposed structures with the learned potential PET-MAD and D3(BJ), 4 runs (124 atoms): 277 to 2,895 s each on 8 vCPUs (AMD EPYC, Intel Xeon).", "r²SCAN+rVV10 search for saddles and their ends in the DFT code, with the learned potential PET-MAD choosing the steps, 3 runs (124 atoms): 1,801 to 8,780 s each on 32 vCPUs (AMD EPYC, Intel Xeon).", "rev-vdW-DF2 single point, with a search for lower electronic states, 3 runs (102 to 124 atoms): 52 to 156 s each on 16 vCPUs (AMD EPYC, Intel Xeon).", "optB88-vdW single point, with a search for lower electronic states, 3 runs (102 to 124 atoms): 84 to 332 s each on 16 vCPUs (Intel Xeon).", "HSE06-D3(BJ) single point, with a search for lower electronic states, 2 runs (116 to 124 atoms): 421 to 1,435 s each on 16 vCPUs (AMD EPYC, Intel Xeon).", "ωB97M-V single point, with a search for lower electronic states, 2 runs (116 to 124 atoms): 1,765 to 2,705 s each on 16 vCPUs (AMD EPYC, Intel Xeon).", "rev-vdW-DF2 single point of a molecule in the DFT code, with a search for lower electronic states, 4 runs (2 to 22 atoms): 16 to 69 s each on 8 vCPUs (AMD EPYC, Intel Xeon).", "optB88-vdW single point of a molecule in the DFT code, with a search for lower electronic states, 4 runs (2 to 22 atoms): 12 to 156 s each on 8 vCPUs (AMD EPYC, Intel Xeon).", "HSE06-D3(BJ) single point of a molecule in the DFT code, with a search for lower electronic states (22 atoms): 9 s on one H200.", "ωB97M-V single point of a molecule in the DFT code, with a search for lower electronic states (22 atoms): 16 s on one H200.", "HSE06-D3(BJ) single point of a molecule in the DFT code, with a search for lower electronic states, 3 runs (2 to 11 atoms): 12 to 155 s each on 8 vCPUs (AMD EPYC, Intel Xeon).", "ωB97M-V single point of a molecule in the DFT code, with a search for lower electronic states, 3 runs (2 to 11 atoms): 40 to 117 s each on 8 vCPUs (AMD EPYC, Intel Xeon).", "HSE06-D3(BJ) single point, with a search for lower electronic states (102 atoms): 20 s on one H200.", "ωB97M-V single point, with a search for lower electronic states (102 atoms): 54 s on one H200.", "rev-vdW-DF2 single points on 5 structures in the DFT code, with a search for lower electronic states, 2 runs (124 atoms): 348 to 492 s each on 16 vCPUs (AMD EPYC).", "optB88-vdW single points on 5 structures in the DFT code, with a search for lower electronic states, 2 runs (124 atoms): 326 to 348 s each on 16 vCPUs (AMD EPYC).", "HSE06-D3(BJ) single points on 5 structures in the DFT code, with a search for lower electronic states, 2 runs (124 atoms): 2,539 to 5,200 s each on 16 vCPUs (AMD EPYC, Intel Xeon).", "ωB97M-V single points on 5 structures in the DFT code, with a search for lower electronic states, 2 runs (124 atoms): 10,781 to 16,094 s each on 16 vCPUs (AMD EPYC, Intel Xeon).", "r²SCAN+rVV10 search for saddles and their ends in the DFT code, with the learned potential PET-MAD choosing the steps, 2 runs (124 atoms): 3,121 to 4,686 s each on 16 vCPUs (AMD EPYC, Intel Xeon).", "rev-vdW-DF2 single points on 4 structures in the DFT code, with a search for lower electronic states (124 atoms): 821 s on 16 vCPUs (Intel Xeon).", "optB88-vdW single points on 4 structures in the DFT code, with a search for lower electronic states (124 atoms): 253 s on 16 vCPUs (AMD EPYC).", "HSE06-D3(BJ) single points on 4 structures in the DFT code, with a search for lower electronic states (124 atoms): 2,159 s on 16 vCPUs (AMD EPYC).", "a run of the DFT code that needed more memory (124 atoms): 3,868 s on 16 vCPUs (AMD EPYC).", "ωB97M-V single points on 4 structures in the DFT code, with a search for lower electronic states (124 atoms): 9,470 s on 32 vCPUs (Intel Xeon).", "r²SCAN+rVV10 force constants by finite differences in the DFT code, 22 runs (102 to 124 atoms): 211 to 3,803 s each on 16 vCPUs (AMD EPYC, Intel Xeon).", "r²SCAN+rVV10 force constants by finite differences in the DFT code, 2 runs (8 to 22 atoms): 501 to 1,392 s each on 8 vCPUs (Intel Xeon)."]}